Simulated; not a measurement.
{"what": "The passage of one Sn atom through graphene with a six-atom hole (one ring) whose 6 rim atoms each carry one F.", "series": ["Metals through graphene with a six-atom hole (one ring) whose 6 rim atoms each carry one F (the metal changes)", "Sn through openings in graphene (the opening changes)"], "method": "Plane-wave PAW DFT in our DFT code, with a smooth cutoff about 570 eV, Gaussian smearing of 0.05 eV, a dipole correction and a search for lower electronic states at each minimum and top. Structures, and every value that names no other method, are from r²SCAN+rVV10 on a shifted 2×2 k-mesh, at its own lattice constant. The values of HSE06+rVV10, rev-vdW-DF2, RPBE are single points at those structures, and not their own minima or saddles. HSE06's rVV10 has our DFT code's own fitted damping. RPBE has no dispersion. Each value under energies includes the change that r²SCAN+rVV10 gave on a shifted 4×4 k-mesh. The periodic cell is neutral, with one guest, and the sheet free-standing, with no substrate, metal film or field. Energies are static, with no zero-point or thermal terms, and with collinear spin and no spin–orbit coupling.", "search": "The learned potential PET-MAD-S 1.6 proposed the structures: it dropped the atom on up to ten spots of each face (or of one, where they're alike) and put it at 16 random places in the sheet, all within 2.3 Å of the defect's middle, and relaxed 1 way through, of which 1 had its minima relaxed in DFT. The minima and tops given here were then relaxed in r²SCAN+rVV10, with every atom free and the cell fixed, the tops by a climbing elastic band. The atom was also dropped into the widest channel in r²SCAN+rVV10 itself. The path is the lowest over all those hops, which may be joined through copies by symmetry. Hops that looked far lower than the highest weren't climbed. No path was tried on which the atom stays behind in place of one of the sheet's, so a lower route may exist. The landings and the path were chosen on the coarser k-mesh. In choosing the deepest minimum, one more within 0.15 eV of the lowest was also compared on the finer one.", "lab_check": "The barriers are unchecked, as we found no measured one for a metal's passage through a known opening. Against related measurements, mostly on supported sheets or bulk crystals, r²SCAN+rVV10 missed two of our marks. Taking a top under the free atom's energy plus 0.3 eV as passable, it gave 4 of 5 reported outcomes (3 of them inferred with DFT's help), but not the only one that was blocked, Au at bilayer silica. For K on graphene it gave a binding 46% (0.46 eV) stronger, and a height just over 7% lower, than those on graphite, against marks of 25% and 7%. It met our marks on 6 bond lengths in graphene's holes (1.2% off on average; 4 are EXAFS fits of N-doped carbon powders) and on adatoms' sites and magnetism (5 of 6 right, but not Co's site).", "known_errors": "The search can miss a lower path or minimum. A second one, with other random starts and twice the effort, moved 5 of 58 random cases' barriers by over 0.1 eV: one down by 0.4 eV (53%), and four up by 8 to 14%. Another learned potential led DFT to a barrier over 0.1 eV lower in 2 of 27 (by 4 to 5%), and to such a deeper minimum in 1 of 28 (by 7% of its binding). Cells about twice as large moved 10 barriers by 0.05 eV on average (1.5% of their mean, but 45% of the smallest), and their binding energies by up to 7%, though the cases that depend most on the k-mesh weren't among them. In 4 cases VASP, on the same structures, differed by up to 0.02 eV in the barrier (at most 8%) and up to 0.13 eV in the binding energy (29% of that one).", "definitions": "A minimum counts if the guest has pulled none of the sheet's atoms from its place and lies within 3.1 Å of the defect's axis, or else only where no other was found. A landing is the lowest such one that an atom dropped from that side relaxed into, which can lie within the sheet, or at which the proposed paths stopped at over 0.5 Å from the middle on that side, if the way from there has the same top. A barrier is the path's top over that landing, so it leaves out the energy to get away again afterwards. The binding energy is the free atom's and the empty sheet's, less that of the deepest minimum that counts, which needn't lie on the path. A height is over the sheet's middle plane, as that lies about the atom. The solid metal is β-Sn.", "empty_sheet": {"cell": "C66F6", "unstrained_lattice_constant_A": 2.455, "faces_are_alike": true, "widest_straight_channel_radius_to_the_nuclei_A": 1.74, "buckling_A": 0.48, "cell_moment_muB": {"r²SCAN+rVV10": 0.0, "HSE06+rVV10": 0.0, "rev-vdW-DF2": 0.0, "RPBE": 0.0}, "work_function_of_the_upper_face_eV": 4.32, "about": "This is the lowest form that was found from starts near the plain cut. One whose atoms have hopped to other sites could be lower.", "largest_move_as_the_opening_relaxed_A": 0.26}, "free_atom_moment_muB": {"r²SCAN+rVV10": 2.0, "HSE06+rVV10": 2.0, "rev-vdW-DF2": 2.0, "RPBE": 2.0}, "outcome": "A trap lies on the path, out of which the atom has to climb about 3.3 eV in r²SCAN+rVV10, more than the barrier from above. The highest hop stays outside the sheet, on one face, so the crossing itself is easier than the barrier.", "energies": {"barrier_from_above_eV": {"r²SCAN+rVV10": 0.54, "HSE06+rVV10": 0.81, "rev-vdW-DF2": 0.56, "RPBE": 0.64}, "binding_energy_eV": {"r²SCAN+rVV10": 0.47, "HSE06+rVV10": 0.46, "rev-vdW-DF2": 0.61, "RPBE": -0.05}, "top_over_the_free_atom_eV": {"r²SCAN+rVV10": 0.07, "HSE06+rVV10": 0.35, "rev-vdW-DF2": -0.05, "RPBE": 0.69}, "deepest_minimum_over_the_solid_metal_eV": {"r²SCAN+rVV10": 2.92}, "top_over_the_solid_metal_eV": {"r²SCAN+rVV10": 3.46}, "deepest_minimum_over_an_adatom_on_the_perfect_sheet_eV": {"r²SCAN+rVV10": 0.0, "HSE06+rVV10": 0.0, "rev-vdW-DF2": -0.14, "RPBE": 0.02}, "top_over_an_adatom_on_the_perfect_sheet_eV": {"r²SCAN+rVV10": 0.54, "HSE06+rVV10": 0.81, "rev-vdW-DF2": 0.42, "RPBE": 0.66}}, "agreement": {"barrier_from_above": "The 4 functionals span 0.27 eV (50% of r²SCAN+rVV10's value), and agree on the sign.", "binding_energy": "The 4 functionals span 0.66 eV (140% of r²SCAN+rVV10's value), and differ in sign.", "top_over_the_free_atom": "The 4 functionals span 0.74 eV, and differ in sign."}, "landing_from_above": {"height_A": 2.19, "nearest_neighbours_A": {"C": [2.2, 2.44]}, "guest_hirshfeld_moment_muB": 0.0, "guest_bader_charge_e": 0.85, "largest_move_of_a_sheet_atom_A": 0.6, "cell_moment_muB": {"r²SCAN+rVV10": 0.0, "HSE06+rVV10": 0.0, "rev-vdW-DF2": 0.0, "RPBE": 0.0}, "work_function_of_the_upper_face_eV": 3.89}, "top_of_the_path": {"height_A": 1.76, "nearest_neighbours_A": {"C": [2.16], "F": [2.19, 2.19]}, "guest_hirshfeld_moment_muB": 0.0, "guest_bader_charge_e": 1.27, "largest_move_of_a_sheet_atom_A": 1.05, "cell_moment_muB": {"r²SCAN+rVV10": 0.0, "HSE06+rVV10": 0.0, "rev-vdW-DF2": 0.0, "RPBE": 0.0}, "work_function_of_the_upper_face_eV": 4.31, "energy_of_bending_the_sheet_alone_eV": 2.92}, "lower_minimum_with_an_atom_of_the_sheet_out_of_its_place": {"under_the_deepest_that_counts_eV": 2.74, "height_A": 0.01, "from_the_axis_A": 1.07, "nearest_neighbours_A": {"F": [1.95, 1.95], "C": [2.08, 2.08]}, "sheet_bonds_opened": ["C–F from 1.33 to 2.98 Å", "C–F from 1.33 to 2.97 Å"]}, "path": {"about": "From above to below, in r²SCAN+rVV10, without the finer mesh. Energies count from the landing from above, and the images' include the smearing's entropy.", "steps": [{"minimum_eV": 0.0, "height_A": 2.19, "nearest_neighbours_A": {"C": [2.2, 2.44]}}, {"hop": "a copy of another by symmetry", "top_eV": 0.55, "images_height_A": [2.19, 2.12, 1.76, 1.44, 1.5], "images_eV": [0.02, 0.16, 0.55, 0.05, -0.04], "images_cell_moment_muB": [0, 0, 0, 0, 0]}, {"minimum_eV": -0.04, "height_A": 1.5, "nearest_neighbours_A": {"F": [2.0, 2.22, 2.23], "C": [2.19]}}, {"hop": "a copy of another by symmetry", "top_eV": 0.52, "images_height_A": [1.5, 0.71, -0.1, -1.66, -0.71, 0.01], "images_eV": [-0.04, 0.52, -0.35, -2.21, -0.83, -2.73], "images_cell_moment_muB": [0, 0, 0, 0, 0, 0], "its_dips_relaxed": [{"minimum_eV": -2.29, "height_A": -1.72, "nearest_neighbours_A": {"F": [1.97], "C": [2.22]}}]}, {"minimum_eV": -2.74, "height_A": 0.01, "nearest_neighbours_A": {"F": [1.95, 1.95], "C": [2.08, 2.08]}}, {"hop": "climbed", "top_eV": 0.52, "images_height_A": [-0.01, 0.71, 1.66, 0.1, -0.71, -1.5], "images_eV": [-2.73, -0.83, -2.21, -0.35, 0.52, -0.04], "images_cell_moment_muB": [0, 0, 0, 0, 0, 0], "its_dips_relaxed": [{"minimum_eV": -2.29, "height_A": 1.72, "nearest_neighbours_A": {"F": [1.97], "C": [2.22]}}]}, {"minimum_eV": -0.04, "height_A": -1.5, "nearest_neighbours_A": {"F": [2.0, 2.22, 2.23], "C": [2.19]}}, {"hop": "climbed", "top_eV": 0.55, "images_height_A": [-1.5, -1.44, -1.76, -2.12, -2.19], "images_eV": [-0.04, 0.05, 0.55, 0.16, 0.02], "images_cell_moment_muB": [0, 0, 0, 0, 0]}, {"minimum_eV": 0.0, "height_A": -2.19, "nearest_neighbours_A": {"C": [2.2, 2.44]}}], "crosses_this_far_from_the_axis_A": 1.1, "higher_paths_tops_eV": [0.68]}, "structures": {"about": "Cartesian positions in Å, from r²SCAN+rVV10, of the guest and of 24 of the sheet's atoms about its way.", "cell": [[14.728, 0.0, 0.0], [-7.364, 12.755, 0.0], [0.0, 0.0, 14.0]], "empty": ["C -1.23 3.56 0.01", "C 0.00 2.94 0.24", "C 2.47 -2.84 0.01", "C 2.54 -1.47 0.24", "C 2.54 1.47 -0.24", "C 3.69 0.72 -0.01", "C 1.23 3.56 0.01", "C 2.47 2.84 -0.01", "C 3.69 -0.72 0.01", "C -3.69 0.72 -0.01", "C -2.47 -2.84 0.01", "C -1.23 -3.56 -0.01", "C -3.69 -0.72 0.01", "C -2.54 -1.47 0.24", "C -2.54 1.47 -0.24", "C -2.47 2.84 -0.01", "C 0.00 -2.94 -0.24", "C 1.23 -3.56 -0.01", "F -1.50 -0.87 0.82", "F -1.50 0.87 -0.82", "F 0.00 1.74 0.82", "F 1.50 0.87 -0.82", "F 1.50 -0.87 0.82", "F 0.00 -1.74 -0.82"], "landing_from_above": ["Sn 1.93 1.60 2.48", "C -1.24 3.57 0.03", "C -0.04 3.00 0.41", "C 2.48 -2.85 -0.04", "C 2.55 -1.52 0.32", "C 2.43 1.39 0.34", "C 3.71 0.69 0.28", "C 1.21 3.59 0.30", "C 2.46 2.86 0.46", "C 3.71 -0.73 0.20", "C -3.68 0.72 -0.05", "C -2.46 -2.85 -0.04", "C -1.22 -3.56 -0.09", "C -3.68 -0.72 -0.03", "C -2.54 -1.48 0.21", "C -2.52 1.47 -0.23", "C -2.47 2.85 -0.04", "C 0.00 -2.93 -0.31", "C 1.23 -3.56 -0.11", "F -1.51 -0.90 0.84", "F -1.43 0.88 -0.71", "F -0.11 1.82 1.12", "F 1.55 0.94 -0.64", "F 1.46 -1.00 0.90", "F 0.00 -1.71 -0.84"], "top_of_the_path": ["Sn 1.15 0.67 2.29", "C -1.23 3.60 -0.01", "C -0.06 3.05 0.45", "C 2.50 -2.87 0.00", "C 2.62 -1.58 0.46", "C 2.52 1.45 0.81", "C 3.72 0.71 0.52", "C 1.23 3.59 0.38", "C 2.47 2.87 0.52", "C 3.72 -0.73 0.38", "C -3.68 0.72 -0.06", "C -2.46 -2.84 -0.01", "C -1.21 -3.55 -0.05", "C -3.69 -0.71 -0.01", "C -2.56 -1.48 0.27", "C -2.52 1.47 -0.23", "C -2.47 2.86 -0.09", "C 0.02 -2.92 -0.22", "C 1.24 -3.57 -0.08", "F -1.56 -0.90 0.96", "F -1.41 0.86 -0.64", "F -0.31 1.93 1.26", "F 1.26 0.73 -0.23", "F 1.52 -1.23 1.26", "F 0.04 -1.65 -0.63"]}, "run_times": ["relaxation with r²SCAN+rVV10 in our DFT code (2 atoms): 4 s on 8 vCPUs (AMD EPYC).", "starting structures, relaxed by the learned potential PET-MAD-S 1.6 (72 atoms): 56 s on 4 vCPUs (AMD EPYC).", "r²SCAN+rVV10 relaxations in our DFT code, with searches for lower electronic states, 20 runs (72 to 73 atoms): 156 to 1,010 s each on 16 vCPUs (AMD EPYC, Intel Xeon).", "a search for resting places and paths, by the learned potential PET-MAD-S 1.6 (73 atoms): 1,070 s on 8 vCPUs (AMD EPYC).", "r²SCAN+rVV10 climbing elastic band in our DFT code, with a search for lower electronic states at its top, 4 runs (73 atoms): 648 to 4,145 s each on 16 vCPUs (AMD EPYC, Intel Xeon).", "single points in our DFT code, with searches for lower electronic states, by r²SCAN+rVV10, rev-vdW-DF2, RPBE, 5 runs (1 to 73 atoms): 289 to 1,792 s each on 16 vCPUs (AMD EPYC, AMD EPYC 9755, Intel Xeon).", "HSE06+rVV10 single point in our DFT code, started from r²SCAN+rVV10's, with searches for lower electronic states, 3 runs (72 to 73 atoms): 32 to 44 s each on one H100.", "single points in our DFT code, with searches for lower electronic states, by r²SCAN+rVV10 (72 atoms): 232 s on 16 vCPUs (AMD EPYC).", "HSE06+rVV10 single point in our DFT code, started from r²SCAN+rVV10's, with searches for lower electronic states (1 atoms): 33 s on one H200.", "r²SCAN+rVV10 relaxation of the solid metal in our DFT code (2 atoms): 51 s on 8 vCPUs (AMD EPYC)."]}